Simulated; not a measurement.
{"formula": "Sr4Al6O12Se", "space_group": "I-43m", "property": "Seebeck coefficient against doping and temperature", "of": {"carriers": "holes"}, "method": {"name": "Boltzmann equation at a constant relaxation time, on HSE06's bands with spin–orbit coupling, as our own script fitted them to its levels and r²SCAN's", "program": "The DFT code and BoltzTraP2 26.3.1", "known_error": "In our only tests with gaps over 1 eV in r²SCAN, on three oxides and TiCoSb, whose gaps reach 2.2 eV, it fell short of all 14 measured coefficients, typically by a third."}, "notes": ["BoltzTraP2 interpolated the bands from 26 k-points that symmetry leaves distinct, and misses further points near the edges by about 1 meV.", "Each mass is that of one parabolic band with as many holes and the same conductivity or Seebeck coefficient.", "While one sign of carrier conducts, the coefficient depends on how the relaxation time changes with energy, and not on its length. The second set of values has scattering in proportion to the density of states, which in doped crystals missed measurements by more, nearly always falling short, and sometimes had the wrong sign.", "The highest power factor is sought among the dopings of 10¹⁷ to 10²¹ per cm³ that give the coefficient the carriers' own sign, and leave the Fermi level within 0.5 eV of the gap.", "Doping only moves the Fermi level in the static crystal's bands, which is crude at 10²¹ per cm³. Phonon drag and polarons are left out, and whether the crystal can be so doped or so heated isn't calculated.", "The remaining notes are on the crystal's structure and ground state.", "The gap in r²SCAN is typically 20 to 30% too narrow, by our tests."], "caution": "Some of these results are doubtful; see the notes after them.", "structure": {"cell": {"a": 9.319}, "sites": [["Sr", "8c", 0.1921, 0.1921, 0.1921], ["Al", "12d", 0.25, 0.5, 0], ["O", "24g", 0.1537, 0.1537, 0.453], ["Se", "2a", 0, 0, 0]], "relaxed_in": "r²SCAN", "starting_structure": "a calculated one from the Materials Project"}, "values": {"net_doping_per_cm3": [1e+18, 1e+19, 1e+20, 1e+21], "seebeck_coefficient_microvolt_per_K": {"300 K": [784, 585, 386, 180], "600 K": [790, 591, 392, 186], "900 K": [793, 595, 395, 189]}, "seebeck_coefficient_with_scattering_by_density_of_states_microvolt_per_K": {"300 K": [789, 590, 391, 186], "600 K": [794, 596, 397, 191], "900 K": [799, 600, 401, 196]}, "conductivity_over_relaxation_time_1e18_per_ohm_m_s": {"300 K": [0.00076, 0.0076, 0.075, 0.69], "600 K": [0.00042, 0.0041, 0.041, 0.37], "900 K": [0.00028, 0.0028, 0.028, 0.25]}, "fermi_level_below_the_valence_band_top_eV": {"300 K": [-0.21, -0.15, -0.09, -0.02], "600 K": [-0.44, -0.32, -0.2, -0.08], "900 K": [-0.68, -0.5, -0.32, -0.13]}, "conductivity_mass_in_electron_masses": {"300 K": [37, 37, 37, 41], "600 K": [68, 68, 69, 76], "900 K": [100, 100, 100, 110]}, "seebeck_mass_in_electron_masses": {"300 K": [9.5, 9.5, 9.3, 8.0], "600 K": [5.0, 4.9, 4.9, 4.2], "900 K": [3.4, 3.4, 3.3, 2.9]}, "highest_power_factor_over_relaxation_time_1e10_W_per_m_K2_s": {"300 K": 2.3, "600 K": 1.3, "900 K": 0.91}, "doping_at_that_power_factor_per_cm3": {"300 K": 8e+20, "600 K": 8e+20, "900 K": 8e+20}, "seebeck_coefficient_at_that_power_factor_microvolt_per_K": {"300 K": 202, "600 K": 207, "900 K": 207}, "gap_of_these_bands_eV": 4.02}, "ground_state": {"method": "r²SCAN", "program": "dft", "energy_above_hull_meV_per_atom": 2, "magnetic_order": "none"}, "notes_on_the_results": {"notes": ["The holes are so heavy that they may hop rather than move in bands, which the calculation assumes.", "The bands are r²SCAN's, corrected by a fit to HSE06's own levels at 28 k-points. Near the edges the fit misses a point that is left out of it by about 1 meV, on average.", "The bands have a gap of 4.02 eV, against a gap of 3.43 eV in r²SCAN with spin–orbit coupling.", "Within 0.3 eV of their top, the valence bands have maxima at Γ (one valley, shared by 2 bands) and at Γ (one valley, 0.30 eV lower)."]}, "run_times": {"this_property": ["r²SCAN+SOC single point with band energies, 4 runs (23 atoms, 3×3×3 k-mesh): from 12 s (bands at 3 k-points) to 42 s (bands at 32 k-points) on 16 vCPUs (AMD EPYC), summing to 82 s.", "Gaussian-process model of a hybrid's correction to the bands, 3 runs: 1 s each on 4 vCPUs (AMD EPYC), summing to 3 s.", "HSE06+SOC single point with band energies, 2 runs (23 atoms, 2×2×2 k-mesh, light settings): 2.1 min (bands at 7 k-points) and 4.7 min (bands at 18 k-points) on 16 vCPUs (AMD EPYC).", "BoltzTraP2, band interpolation and Boltzmann transport (23 atoms, 8 bands, 26 irreducible k-points): 4 s on 4 vCPUs (AMD EPYC).", "BoltzTraP2, band interpolation and search for valleys (23 atoms, 8 bands, 26 irreducible k-points): 2 s on 4 vCPUs (AMD EPYC).", "Together these used 2.2 vCPU-hours."]}}